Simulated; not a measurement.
{"formula": "Sr3Ga5", "space_group": "Cmcm", "property": "relaxed structure and formation energy", "method": {"name": "r²SCAN", "program": "dft", "known_error": "On alloys and other crystals with few anions or none in our tests, it missed measured formation enthalpies by 0.05 eV per atom and volumes by 1.5% on average. Its competing phases and elements may have used any of our builds. Put on one zero, their energies agreed within 0.13 meV per atom in nine of ten, but about one magnetic run in fifty ended in another state."}, "notes": ["A learned potential took the relaxation's first steps, and DFT finished it. No distortion of lower symmetry was looked for, except any that an order of spins or orbitals brings, so the crystal may be unstable against one.", "The hull is built from a list of measured and predicted phases of these elements, in the same method. Most of those were relaxed by a learned potential and then loosely by DFT, which in a few left the potential's cell as it was.", "The states at the Fermi level are averaged over about 0.1 eV.", "A label such as Sr1 counts that element's sites, in the structure's order.", "The formation energy is relative to fcc Sr (ferromagnetic in r²SCAN, unlike the real metal; the moments lower that metal by about 8 meV per Sr atom) and α-Ga.", "Our list of phases has no other structure of this formula, so none was compared."], "structure": {"cell": {"a": 4.62, "b": 11.211, "c": 15.568}, "sites": [["Sr", "4c", 0, 0.1249, 0.25], ["Sr", "8f", 0, 0.4101, 0.1078], ["Ga", "4c", 0, 0.8268, 0.25], ["Ga", "8f", 0, 0.121, 0.0323], ["Ga", "8f", 0, 0.2916, 0.5974]], "relaxed_in": "r²SCAN", "before_relaxation": {"source": "a guess, made by putting other elements into another crystal's structure, and relaxing or resizing it with learned potentials", "space_group": "Cmcm", "cell": {"a": 4.672, "b": 11.217, "c": 15.505}, "sites": [["Sr", "4c", 0, 0.1192, 0.25], ["Sr", "8f", 0, 0.4061, 0.1061], ["Ga", "4c", 0, 0.8213, 0.25], ["Ga", "8f", 0, 0.1202, 0.0315], ["Ga", "8f", 0, 0.2947, 0.5978]]}}, "values": {"formation_energy_eV_per_atom": -0.543, "energy_above_hull_meV_per_atom": 33, "cohesive_energy_eV_per_atom": 2.99, "band_gap_eV": 0.0, "states_at_fermi_level_per_eV_per_atom": 0.27, "unenhanced_sommerfeld_coefficient_mJ_per_K2_per_mol_of_atoms": 0.63, "density_g_per_cm3": 5.04, "volume_Å3_per_atom": 25.2, "magnetic_order": "none", "dimensions_of_bonding": 3, "is_polar": false, "nearest_neighbours_Å": {"Ga–Ga": 2.71, "Sr–Ga": 3.2}, "neighbours": {"Sr1": "9 Ga at 3.23 to 3.44 Å and 6 Sr (2 at 3.89 and 4 at 4.00 Å)", "Sr2": "11 Ga at 3.20 to 3.51 Å and 4 Sr (1 at 3.89, 1 at 3.91 and 2 at 4.00 Å)", "Ga1": "2 Ga at 2.72 Å (122° apart) and 7 Sr (2 at 3.23, 4 at 3.33 and 1 at 3.34 Å)", "Ga2": "4 Ga (2 at 2.71, 1 at 2.78 and 1 at 2.89 Å) and 6 Sr at 3.20 to 3.51 Å", "Ga3": "4 Ga (2 at 2.71, 1 at 2.72 and 1 at 2.78 Å) and 6 Sr at 3.24 to 3.46 Å"}, "lowest_mixture_of_other_formulas": [{"formula": "SrGa2", "space_group": "P6/mmm", "share_of_atoms": 0.792, "formation_energy_eV_per_atom": -0.602, "structure_is_from": "the Materials Project"}, {"formula": "Sr8Ga7", "space_group": "P2_13", "share_of_atoms": 0.208, "formation_energy_eV_per_atom": -0.481, "structure_is_from": "the Materials Project"}], "energy_above_that_mixture_meV_per_atom": 33}, "notes_on_the_results": {"notes": ["The relaxed crystal is itself among the listed phases, one built by analogy with a form of Eu₃Ga₅.", "No moments survive from a start with parallel spins.", "Its electrons could fill whole bands, but these overlap the next by at least 1.51 eV."]}, "run_times": {"relaxation_and_ground_state": ["The learned potential PET-MAD, first guess at the structure, which DFT may not use (16 atoms): 9 s on 4 vCPUs (AMD EPYC).", "r²SCAN single point, 2 runs (16 atoms): 17 s (96 k-points, light settings) and 31 s (24 k-points, spin-polarised) on 4 vCPUs (AMD EPYC).", "r²SCAN single point, 2 runs (16 atoms): 8 s (288 k-points) and 11 s (96 k-points, spin-polarised, light settings) on 16 vCPUs (AMD EPYC).", "r²SCAN relaxation, 2 runs (16 atoms): 15 s (120 k-points, 6 steps) and 24 s (288 k-points, 4 steps) on 16 vCPUs (AMD EPYC).", "r²SCAN single point with band energies (16 atoms, 120 k-points, bands at 112 k-points): 26 s on 16 vCPUs (AMD EPYC).", "Together these used 26 vCPU-minutes."]}}